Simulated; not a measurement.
{"formula": "Fe2TaGa", "space_group": "Fm-3m", "property": "optical response and colour of a metal", "method": {"name": "r²SCAN", "program": "dft", "known_error": "In our tests on 21 metals, its reflectance near 633 nm missed the measured one by 4 percentage points in the median, but by 19 to 28 in copper, TiN and AuAl₂, and in an earlier test by 38 in VN."}, "notes": ["The spectrum is that of independent particles, without local fields or spin–orbit coupling. The free electrons' damping isn't calculated, but taken as 0.1 eV. The transitions between bands are smeared by 0.1 eV, and their lifetimes, which would smooth peaks and dips, are left out.", "A reflectance is a flat surface's at normal incidence, and the colour is that of its mirror reflection in daylight. They and ε are means over polarisations. The film is free-standing and has that mean ε, and the sunlight is AM1.5G. The sphere is far smaller than the wavelength, and a value for a range is a mean over photon energy. The dip is the lowest clear local minimum from 390 to 750 nm, and its place is only rough.", "These are the figures of the magnetic order that is given, and can change much with that order. The plasma energy and colour can be far off if the moments are false. Its magnetic order, with its orbitals, has less symmetry than the structure, and so adds to any difference between polarisations. Domains, or warmth, would average that part out.", "The lowest plasmon is taken as the first energy at which ε₁ rises through zero with an ε₂ under 2, or under 5 if that zero is sharp. The strongest peak of energy loss can lie far higher. Over 8 eV ε₁ often grazes zero, so the plasmon can be many eV wide, and another zero could have counted. Its energy hasn't been tested against measurement.", "The remaining notes are on the crystal's structure and ground state.", "r²SCAN puts the magnetic metals Cr, Fe and Co too low in energy beside many of their compounds, so one that has been made can seem unstable, most of all where that element is among its competing phases.", "r²SCAN can give a metal moments that are too large, or that the real one lacks, and can choose the wrong order."], "caution": "The crystal's structure or ground state is in some doubt; see the notes after the results.", "structure": {"cell": {"a": 5.972}, "sites": [["Fe", "8c", 0.25, 0.25, 0.25], ["Ta", "4a", 0, 0, 0], ["Ga", "4b", 0.5, 0.5, 0.5]], "relaxed_in": "r²SCAN", "starting_structure": "a calculated one from the Open Quantum Materials Database"}, "values": {"unscreened_plasma_energy_of_free_electrons_eV": 3.08, "polarisation_of_plasmon_and_onset": "in the direction in which the crystal conducts best", "lowest_plasmon_eV": 20.41, "interband_onset_eV": null, "reflectance_percent": {"450 nm": 45, "550 nm": 47, "633 nm": 48, "650 nm": 48}, "permittivity_at_633_nm": {"ε1": 7.1, "ε2": 18}, "dip_in_reflectance": {"wavelength_nm": 480, "reflectance_percent": 42}, "interband_ε2": {"0.5 eV": 56, "0.75 eV": 30, "1 eV": 29, "1.25 eV": 28, "1.5 eV": 21, "2 eV": 17, "3 eV": 22, "5 eV": 11}, "colour_CIELAB": {"L*": 74, "a*": 1, "b*": 2, "C*": 2}, "sunlight_absorbed_by_an_opaque_piece_percent": 48, "daylight_through_a_10_nm_film_percent": 26, "width_of_hyperbolic_range_eV": null, "absorption_of_a_small_sphere_in_water_um2_per_um3": {"400 to 700 nm": 10, "700 to 1350 nm": 4.9}, "mean_interband_ε2_from_800_to_2500_nm": 30}, "ground_state": {"method": "r²SCAN", "program": "dft", "energy_above_hull_meV_per_atom": 56, "magnetic_order": "antiferromagnetic"}, "notes_on_the_results": {"notes": ["The free electrons' plasma energy is 3.08 eV (3.5 along a, 3.5 along b and 1.9 along c). The plasmon is given for light polarised in the direction in which the crystal conducts best. That polarisation's ε₁ first rises through zero at 0.91 eV, but with an ε₂ of 32 that is too damped to count as a plasmon. The lowest zero that is sharp, or has little loss, is the plasmon at 20.41 eV.", "Up to 8 eV, the mean ε₂ of the transitions between bands has a local peak of 24 at 3.1 eV. For light polarised in the direction in which the crystal conducts best, the ε₂ of the transitions between bands is already over 1 at 0.3 eV, the lowest energy that is looked at, so no onset is given. A clear window, in which it stays under 1 just above the plasmon, is looked for only where the plasmon lies under 5 eV.", "Between 0.5 and 5 eV, a small sphere of it in water absorbs with its most prominent peak at 2.48 eV, where its cross-section for each volume is 12 μm² per μm³ and ε is 4.3 + 14i for the polarisation that absorbs most. By 5 eV that cross-section has risen further, to 49. The sphere's plasmon needs ε₁ near −3.5 and a small ε₂.", "From 3.21 eV to 4.09 eV, ε₁ is negative for one polarisation and positive for another, and that is the widest of several such stretches. But to count as hyperbolic it has to be larger in size than ε₂ in both, and no such range is 0.05 eV wide. Within that stretch it comes nearest at 3.68 eV, where ε is −4.8 + 23i along c and 4.5 + 21i along b.", "The order of its spins splits polarisations that the structure makes alike, so its contrast between polarisations and any hyperbolic range may owe something to that order, and aren't given as values.", "The remaining notes are on the crystal's structure and ground state.", "In its magnetic order, a distortion strains the crystal by up to 1.1%, which is averaged out in the structure that is given."]}, "run_times": {"this_property": ["r²SCAN single point with independent-particle optics (8 atoms, 768 k-points, 384-point k-mesh for the optics, 124 bands, k·p interpolation between the k-points, spin-polarised): 2.7 min on 4 vCPUs (AMD EPYC)."]}}